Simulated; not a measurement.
{"formula": "MnTe", "space_group": "P6_3/mmc", "property": "vacancy", "of": {"defect": "Te vacancy", "charge": 0}, "method": {"name": "r²SCAN+rVV10 supercell, relaxed in a fixed cell", "program": "dft", "known_error": "In 25 pure metals the vacancy's energy was 0.3 eV from the measured one on average and up to 1.1 eV off, and five vacancies other than O's in compounds with a gap were 0.2 to 1.1 eV too low; no alloy or metallic compound was checked, and of magnetic compounds only two oxides, whose O vacancies were 0.3 and 0.9 eV too high."}, "notes": ["It is in an antiferromagnetic supercell of 72 atoms that repeats every 12.3 Å.", "In the compound the chemical potential of Te is at most its element's, and wherever it is lower, the vacancy costs less by as much.", "Only the neutral defect was calculated, though in a crystal with a gap a charged one may cost less.", "The values leave out spin–orbit coupling.", "The remaining notes are on the crystal's structure and ground state.", "A real form can lie above another if it is made at high pressure or temperature. DFT can also misrank two forms, as r²SCAN puts rutile above anatase, and hcp Co above bcc.", "Without a U, the gap in r²SCAN+rVV10 of a compound with moments on an open d shell can be several times too narrow.", "With spin–orbit coupling a gap in r²SCAN+rVV10 is usually too narrow, so it needn't be nearer the real one than the gap without.", "r²SCAN+rVV10 can choose the wrong magnetic order, or give one to a crystal that really has none."], "values": {"formation_energy_with_its_atom_put_in_its_element_eV": 3.33, "the_same_with_no_atom_moved_eV": 3.71, "element_as": "trigonal Te (space group P3_121)", "change_of_net_moment_muB": 0.0}, "structure": {"cell": {"a": 4.108, "c": 6.576}, "sites": [["Mn", "2a", 0, 0, 0], ["Te", "2c", "1/3", "2/3", 0.25]], "relaxed_in": "r²SCAN+rVV10", "starting_structure": "a measured one from the Crystallography Open Database"}, "ground_state": {"method": "r²SCAN+rVV10", "program": "dft", "energy_above_hull_meV_per_atom": 12, "magnetic_order": "antiferromagnetic"}, "notes_on_the_results": {"notes": ["Relaxing moves the nearest atoms: 6 Mn by between 1.20 Å inwards and 0.17 Å outwards. The distances that shorten by 0.4 Å or more, to under 3.6 Å, are 1 Mn–Mn from 5.26 to 2.97 Å and 2 Mn–Mn from 4.11 to 3.34 Å.", "The crystal's gap in r²SCAN+rVV10 is 0.74 eV, and the vacancy leaves no level deep in it, and no free electrons or holes. Its filled levels lie in the valence band or near it, so any electrons that it frees lie that low, which doesn't rule out a deep donor.", "A learned potential (PET-OMat) gave DFT its first guess. It also pushed the atoms around this vacancy to look for other minima, and the lowest that it reached in that way led DFT to the form that counts. Such a search can miss a still lower one. Also relaxed: the same site from its first guess, 0.29 eV higher (its largest move is Te's 0.07 Å and its highest filled level lies about 0.5 eV above the valence band).", "The remaining notes are on the crystal's structure and ground state.", "The crystal lies 12 meV per atom above another structure of this formula, one from our own calculations in space group P4/nmm."]}, "run_times": {"this_property": ["The learned potential PET-OMat, relaxations of a supercell with a vacancy (71 atoms, 1 defect position): 49 s on 16 vCPUs (AMD EPYC).", "r²SCAN+rVV10 relaxation in a fixed cell, 3 runs (2×2×2 k-mesh, spin-polarised): from 2.4 min to 3.4 min (both of those: 71 atoms, 6 steps) on 16 vCPUs (AMD EPYC), summing to 9.2 min.", "r²SCAN+rVV10 single point, 2 runs (4 atoms, spin-polarised): 7 s (144 k-points) and 9 s (486 k-points) on 4 vCPUs (AMD EPYC).", "r²SCAN+rVV10 single point, 2 runs (71 atoms, spin-polarised): 2.1 min (2×2×2 k-mesh) and 3.4 min (3×3×3 k-mesh) on 16 vCPUs (AMD EPYC).", "Together these used 4.2 vCPU-hours.", "Its runs, timed or not, include those on the perfect crystal, but not any shared ones behind its element's energy."]}}